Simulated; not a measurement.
{"formula": "BaFeTeO6", "space_group": "P312", "property": "phonon spectrum", "method": {"name": "harmonic phonons by finite displacements in r²SCAN+U", "program": "The DFT code for the forces and phonopy 4.13 for the interpolation, with our own scripts for the force constants and sums", "known_error": "In our tests of r²SCAN on magnetic insulators, mostly with a U, the highest optical frequency at Γ, without any longitudinal shift, was typically 1% from the measured one and at worst 35% (17 crystals), and the entropy, which lacks the spins' part, up to 22% too low (4)."}, "notes": ["The force constants are from frozen waves at 6 distinct wavevectors, on a superlattice that is at least 10 Å across.", "Its magnetic state has less symmetry than its space group, as has any distortion that comes with it, which can split modes, and where it makes two kinds of one named point, the softer is listed.", "The LO–TO splitting is from Born charges and ε∞ found by perturbation theory with PBEsol+U, on the crystal as relaxed in PBEsol+U, with a U of 3.5 eV on Fe, so the longitudinal modes and the highest frequency are less sure than the rest.", "The optical frequencies at Γ are without the shift of the longitudinal modes.", "The sums over the modes are given whether or not the crystal survives to each temperature, and leave out anharmonicity, thermal expansion and the spins' part.", "An instability between the calculated wavevectors could be missed, as could a weak one to a uniform strain.", "The Debye temperature is that of a Debye spectrum with the same mean frequency, and can lie far from the usual one, which rests on the sound waves.", "The dispersion's lines are in the reciprocal axes of the conventional cell, and run from Γ up to the wave that doubles the primitive cell. A point with * is interpolated, which is least sure for the lowest branches, and can make a real mode imaginary. At ζ = 0 the longitudinal modes have their shift for that direction. The moments make some equivalent directions unlike. Each line is only one of those, and its indices don't say which.", "The values leave out spin–orbit coupling.", "The remaining notes are on the crystal's structure and ground state.", "In our tests on oxides, the gap in r²SCAN with a U missed measured ones by 0.5 eV on average, and was about as often too wide as too narrow.", "r²SCAN+U can choose the wrong magnetic order, or give one to a crystal that really has none."], "caution": "Some of these results are doubtful; see the notes after them.", "structure": {"cell": {"a": 5.182, "c": 5.787}, "sites": [["Ba", "1a", 0, 0, 0], ["Fe", "1d", "1/3", "2/3", 0.5], ["Te", "1f", "2/3", "1/3", 0.5], ["O", "6l", -0.0037, 0.3862, 0.6893]], "relaxed_in": "r²SCAN+U (U = 2.5 eV on Fe)", "starting_structure": "a calculated one from the Alexandria database"}, "values": {"has_imaginary_modes": false, "highest_frequency_cm-1": 715, "optical_frequencies_at_gamma_cm-1": [91, 94, 117, 169, 182, 205, 234, 244, 272, 289, 329, 349, 393, 394, 424, 510, 538, 564, 567, 589, 618, 669, 692, 707], "highest_longitudinal_frequency_at_gamma_cm-1": 714, "frequencies_at_zone_boundary_cm-1": {"L": [29, 71, 81, 101, 115, 137, 187, 190, 206, 241, 249, 275, 282, 326, 329, 375, 417, 490, 531, 549, 572, 572, 602, 618, 659, 698, 706], "M": [53, 64, 84, 101, 117, 138, 188, 208, 214, 237, 250, 262, 284, 345, 357, 406, 429, 460, 531, 551, 558, 589, 598, 616, 663, 698, 710], "A": [58, 60, 75, 77, 98, 147, 167, 181, 199, 233, 248, 264, 294, 331, 348, 394, 401, 428, 510, 542, 569, 583, 588, 655, 665, 700, 705]}, "dispersion_cm-1": {"(ζ, 0, 0)": {"ζ = 0": [0, 0, 0, 92, 100, 117, 169, 192, 205, 243, 271, 273, 304, 335, 351, 393, 414, 446, 534, 538, 564, 589, 599, 618, 669, 698, 709], "ζ = 1/4*": [33, 60, 80, 84, 113, 133, 159, 195, 209, 241, 259, 279, 305, 331, 352, 395, 435, 445, 530, 545, 568, 580, 604, 616, 666, 698, 710], "ζ = 1/2": [53, 64, 84, 101, 117, 138, 188, 208, 214, 237, 250, 262, 284, 345, 357, 406, 429, 460, 531, 551, 558, 589, 598, 616, 663, 698, 710]}, "(ζ, ζ, 0)": {"ζ = 0": [0, 0, 0, 94, 101, 117, 169, 187, 205, 242, 247, 272, 310, 330, 353, 394, 406, 427, 538, 550, 566, 588, 613, 618, 670, 694, 712], "ζ = 1/3*": [60, 68, 104, 108, 122, 133, 184, 189, 214, 230, 237, 282, 308, 324, 338, 404, 423, 480, 519, 549, 564, 592, 600, 609, 666, 698, 709], "ζ = 1/2": [53, 64, 84, 101, 117, 138, 188, 208, 214, 237, 250, 262, 284, 345, 357, 406, 429, 460, 531, 551, 558, 589, 598, 616, 663, 698, 710]}, "(0, 0, ζ)": {"ζ = 0": [0, 0, 0, 91, 95, 152, 169, 183, 205, 234, 252, 272, 289, 331, 349, 393, 398, 427, 510, 539, 564, 582, 589, 655, 669, 698, 707], "ζ = 1/4*": [35, 38, 65, 86, 89, 151, 168, 182, 202, 234, 250, 269, 292, 331, 348, 394, 400, 427, 510, 540, 567, 582, 589, 655, 667, 698, 706], "ζ = 1/2": [58, 60, 75, 77, 98, 147, 167, 181, 199, 233, 248, 264, 294, 331, 348, 394, 401, 428, 510, 542, 569, 583, 588, 655, 665, 700, 705]}}, "density_of_states": {"bin_width_cm-1": 40, "percent_of_modes": [1, 9, 9, 4, 6, 7, 8, 5, 7, 2, 5, 3, 1, 8, 8, 5, 4, 7]}, "mean_frequency_cm-1": 357, "mean_frequency_by_element_cm-1": {"Ba": 91, "Fe": 295, "Te": 238, "O": 432}, "debye_temperature_of_the_mean_frequency_K": 685, "widest_gap_cm-1": 17, "branch_groups": [{"branches": 15, "range_cm-1": [0, 361], "kinetic_energy_percent": {"O": 48, "Ba": 20, "Te": 16, "Fe": 16}}, {"branches": 3, "range_cm-1": [374, 491], "kinetic_energy_percent": {"O": 87}}, {"branches": 7, "range_cm-1": [505, 671], "kinetic_energy_percent": {"O": 90}}, {"branches": 2, "range_cm-1": [688, 715], "kinetic_energy_percent": {"O": 93}}], "zero_point_energy_meV_per_atom": 66.4, "vibrational_free_energy_meV_per_atom": {"50 K": 66, "100 K": 64, "200 K": 53, "298 K": 36, "600 K": -55, "1000 K": -230}, "vibrational_entropy_J_per_K_mol_atoms": {"50 K": 2.1, "100 K": 6.1, "200 K": 14.1, "298 K": 20.9, "600 K": 35.8, "1000 K": 47.9}, "isochoric_heat_capacity_J_per_K_mol_atoms": {"50 K": 3.8, "100 K": 8.3, "200 K": 15.0, "298 K": 18.9, "600 K": 23.1, "1000 K": 24.2}, "isochoric_specific_heat_at_298_K_J_per_g_K": 0.409, "mean_on_site_force_constant_N_per_m": {"Ba": 82, "Fe": 366, "Te": 675, "O": 210}, "rms_displacement_along_one_axis_at_298_K_Å": {"Ba": 0.099, "Fe": 0.081, "Te": 0.076, "O": 0.101}, "rms_displacement_along_one_axis_at_0_K_Å": {"Ba": 0.039, "Fe": 0.039, "Te": 0.032, "O": 0.059}, "rms_displacement_by_axis_at_298_K_Å": {"Ba": {"c": 0.085, "perpendicular to c": 0.106}, "Fe": {"c": 0.096, "perpendicular to c": 0.072}, "Te": {"c": 0.088, "perpendicular to c": 0.068}, "O": {"c": 0.107, "perpendicular to c": 0.097}}}, "ground_state": {"method": "r²SCAN+U", "program": "dft", "energy_above_hull_meV_per_atom": 13, "magnetic_order": "ferromagnetic", "kind_of_order_is_decided_in_this_method": false}, "notes_on_the_results": {"notes": ["Force constants that were fitted to randomly displaced supercells do give a clearly imaginary mode, which these waves may have missed.", "The zone's boundary is listed only where a wave doubles the cell. The softest mode there has 45% of its kinetic energy on Ba, 23% on Te, 22% on O and 10% on Fe, and moves the atoms mostly perpendicular to c. O moves furthest.", "The forces are those of its calculated ferromagnetic order at 0 K.", "The remaining notes are on the crystal's structure and ground state.", "The magnetic order is undecided, since the lowest states are too close to rank with confidence.", "A distortion to a lower symmetry strains the crystal by up to 2.6% and shifts atoms by up to 0.08 Å, which is averaged out in the structure that is given."]}, "run_times": {"this_property": ["r²SCAN+U single point, 128 runs (spin-polarised): from 19 s (9 atoms, 384 k-points) to 83 s (18 atoms, 192 k-points) on 16 vCPUs, summing to 86 min.", "PBEsol+U single point, 13 runs (9 atoms, spin-polarised): from 6 s (45 k-points, light settings) to 33 s (384 k-points) on 4 vCPUs (AMD EPYC), summing to 2.8 min.", "PBEsol+U search for the lowest filling of the orbitals, 2 runs (9 atoms, 3×3×3 k-mesh, spin-polarised, light settings): 8 to 9 s each on 4 vCPUs (AMD EPYC).", "PBEsol+U relaxation, 2 runs (9 atoms, spin-polarised): 12 s (300 k-points, 2 steps) and 21 s (144 k-points, 9 steps) on 16 vCPUs (AMD EPYC).", "PBEsol+U single point with band energies (9 atoms, 300 k-points, bands at 277 k-points, spin-polarised): 34 s on 16 vCPUs (AMD EPYC).", "PBEsol+U single point with band energies, 2 runs (9 atoms, 300 k-points, spin-polarised): 24 s (bands at 21 k-points) and 25 s (bands at 15 k-points) on 4 vCPUs (AMD EPYC).", "PBEsol+U DFPT permittivity and Born charges with their ground state (9 atoms, 300 k-points, further k-points of its own for the field's response, spin-polarised): 79 s on 16 vCPUs (AMD EPYC).", "phonopy, phonon spectrum and thermal properties from given force constants (9 atoms): 4 s on 4 vCPUs (AMD EPYC).", "phonopy, phonon density of states from given force constants (9 atoms): 3 s on 4 vCPUs (AMD EPYC).", "phonopy, phonon dispersion from given force constants (9 atoms): 2 s on 4 vCPUs (AMD EPYC).", "Together these used 24 vCPU-hours."]}}